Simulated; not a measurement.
{"formula": "Mg2Rh2Ga3", "space_group": "C2/m", "property": "optical response and colour of a metal", "method": {"name": "r²SCAN", "program": "dft", "known_error": "In our tests on 21 metals, its reflectance near 633 nm missed the measured one by 4 percentage points in the median, but by 19 to 28 in copper, TiN and AuAl₂, and in an earlier test by 38 in VN."}, "notes": ["The spectrum is that of independent particles, without local fields or spin–orbit coupling. The free electrons' damping isn't calculated, but taken as 0.1 eV. The transitions between bands are smeared by 0.1 eV, and their lifetimes, which would smooth peaks and dips, are left out.", "A reflectance is a flat surface's at normal incidence, and the colour is that of its mirror reflection in daylight. They and ε are means over polarisations. The film is free-standing and has that mean ε, and the sunlight is AM1.5G. The sphere is far smaller than the wavelength, and a value for a range is a mean over photon energy.", "The lowest plasmon is taken as the first energy at which ε₁ rises through zero with an ε₂ under 2, or under 5 if that zero is sharp. The strongest peak of energy loss can lie far higher. Over 8 eV ε₁ often grazes zero, so the plasmon can be many eV wide, and another zero could have counted. Its energy hasn't been tested against measurement."], "values": {"unscreened_plasma_energy_of_free_electrons_eV": 4.66, "least_unscreened_plasma_energy_over_polarisations_eV": 3.59, "polarisation_of_plasmon_and_onset": "in the direction in which the crystal conducts best", "lowest_plasmon_eV": 16.0, "interband_onset_eV": null, "reflectance_percent": {"450 nm": 48, "550 nm": 52, "633 nm": 50, "650 nm": 51}, "permittivity_at_633_nm": {"ε1": -0.37, "ε2": 13}, "interband_ε2": {"0.5 eV": 69, "0.75 eV": 46, "1 eV": 36, "1.25 eV": 26, "1.5 eV": 18, "2 eV": 13, "3 eV": 12, "5 eV": 6.7}, "plasmonic_quality_−ε1/ε2_at_633_nm": 0.03, "colour_CIELAB": {"L*": 77, "a*": -2, "b*": 3, "C*": 4}, "sunlight_absorbed_by_an_opaque_piece_percent": 40, "daylight_through_a_10_nm_film_percent": 29, "width_of_hyperbolic_range_eV": 0.0, "absorption_of_a_small_sphere_in_water_um2_per_um3": {"400 to 700 nm": 19, "700 to 1350 nm": 6.2}, "mean_interband_ε2_from_800_to_2500_nm": 37}, "structure": {"cell": {"a": 9.483, "b": 3.807, "c": 6.889, "beta": 111.04}, "sites": [["Mg", "4i", 0.3508, 0, 0.204], ["Rh", "4i", 0.3628, 0, 0.7955], ["Ga", "2a", 0, 0, 0], ["Ga", "4i", 0.1345, 0, 0.4567]], "relaxed_in": "r²SCAN", "starting_structure": "a calculated one from the Open Quantum Materials Database"}, "ground_state": {"method": "r²SCAN", "program": "dft", "energy_above_hull_meV_per_atom": 27, "magnetic_order": "none"}, "notes_on_the_results": {"notes": ["The free electrons' plasma energy is 4.66 eV (5.2 along b, 5.0 along c and 3.6 perpendicular to the bc plane). The plasmon is given for light polarised in the direction in which the crystal conducts best. With the transitions between bands, the lowest plasmon lies at 16.00 eV, where that polarisation's ε₁ rises through zero and ε₂, with the free electrons' part, is 0.69.", "Up to 8 eV, the mean ε₂ of the transitions between bands has a local peak of 16 at 2.2 eV. For light polarised in the direction in which the crystal conducts best, the ε₂ of the transitions between bands is already over 1 at 0.3 eV, the lowest energy that is looked at, so no onset is given. A clear window, in which it stays under 1 just above the plasmon, is looked for only where the plasmon lies under 5 eV.", "At 633 nm, by axis, ε is −9.6 + 15i along b, −0.28 + 11i at 32° from a and 8.7 + 14i at 53° from c. Depending on the polarisation, the reflectance runs from 43 to 65%, a contrast of 22 points.", "The absorption of a small sphere of it in water has no strong, clear peak between 0.5 and 5 eV, but rises to 75 μm² per μm³ by 5 eV. The sphere's plasmon needs ε₁ near −3.5 and a small ε₂.", "From 1.69 eV to 3.85 eV, ε₁ is negative for one polarisation and positive for another. But to count as hyperbolic it has to be larger in size than ε₂ in both, and no such range is 0.05 eV wide. Within that stretch it comes nearest at 2.00 eV, where ε is −9.2 + 14i along b and 9.5 + 16i at 54° from a."]}, "run_times": {"this_property": ["r²SCAN single point with independent-particle optics (7 atoms, 576 k-points, 94 bands, k·p interpolation between the k-points): 97 s on 4 vCPUs (AMD EPYC)."]}}